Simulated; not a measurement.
{"formula": "Ca2Pd6Ge", "space_group": "P-3m1", "property": "plasma frequency and Fermi velocity", "method": {"name": "r²SCAN", "program": "The DFT code and BoltzTraP2 26.3.1", "known_error": "In our tests on 28 metals, its plasma frequencies missed the measured ones by 13% in the median and were mostly too high, most of all in the magnets Fe and FeSn, at 1.7 and 2.6 times the measured."}, "notes": ["BoltzTraP2 interpolated the bands from 162 irreducible k-points. The sums over the Fermi surface are at 300 K, without spin–orbit coupling. The plasma frequency is Drude's, unscreened. All electrons are taken to have one mean free path λ, which isn't calculated. Correlations that make electrons heavier are left out."], "structure": {"cell": {"a": 5.694, "c": 5.738}, "sites": [["Ca", "2d", "1/3", "2/3", 0.1702], ["Pd", "6i", 0.1716, 0.8284, 0.6929], ["Ge", "1a", 0, 0, 0]], "relaxed_in": "r²SCAN", "starting_structure": "a calculated one from the Alexandria database"}, "values": {"plasma_frequency_eV": 4.52, "rms_fermi_velocity_1e5_m_per_s": 6.85, "resistivity_times_mean_free_path_1e-16_ohm_m2": 17.2, "lowest_plasma_frequency_eV": 3.64, "highest_plasma_frequency_eV": 5.91, "resistivity_times_mean_free_path_along_best_axis_1e-16_ohm_m2": 10.9, "resistivity_times_mean_free_path_along_worst_axis_1e-16_ohm_m2": 24.4}, "ground_state": {"method": "r²SCAN", "program": "dft", "energy_above_hull_meV_per_atom": 54, "magnetic_order": "none"}, "notes_on_the_results": {"notes": ["The plasma frequency is 3.64 eV in the ab plane and 5.91 along c, with a root mean square of 4.52. On their own k-mesh, these sums have 0.30 states per eV and atom at the Fermi level.", "The resistivity times λ is 24.4 × 10⁻¹⁶ Ω m² in the ab plane and 10.9 along c, with a harmonic mean of 17.2.", "The remaining notes are on the crystal's structure and ground state.", "The crystal lies 54 meV per atom above another structure of this formula, one built by analogy with a form of Ca₂Pd₆Si, in space group R-3m."]}, "run_times": {"this_property": ["r²SCAN single point with band energies (9 atoms, 336 k-points, bands at 62 k-points): 18 s on 4 vCPUs (Intel Xeon).", "r²SCAN single point with band energies, 2 runs (9 atoms, 336 k-points): 7 s (bands at 162 k-points) and 10 s (bands at 320 k-points) on 16 vCPUs (AMD EPYC).", "BoltzTraP2, band interpolation and Boltzmann transport, 2 runs (9 atoms, 6 bands): 7 s (162 irreducible k-points) and 9 s (62 irreducible k-points) on 4 vCPUs (Intel Xeon).", "Together these used 6.8 vCPU-minutes."]}}